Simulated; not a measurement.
{"formula": "ScZr4N5", "space_group": "I4/m", "property": "relaxed structure and formation energy", "method": {"name": "r²SCAN", "program": "dft", "known_error": "On compounds other than oxides and halides in our tests, it missed measured formation enthalpies by 0.06 eV per atom and volumes by 1.6% on average. Its competing phases and elements may have used any of our builds. Put on one zero, their energies agreed within 0.13 meV per atom in nine of ten, but about one magnetic run in fifty ended in another state."}, "notes": ["A learned potential took the relaxation's first steps, and DFT finished it. No distortion of lower symmetry was looked for, except any that an order of spins or orbitals brings, so the crystal may be unstable against one.", "The hull is built from a list of measured and predicted phases of these elements, in the same method. Most of those were relaxed by a learned potential and then loosely by DFT, which in a few left the potential's cell as it was.", "In our tests the cohesive energies of 22 transition metals missed by 0.4 eV per atom on average, and a compound carries its elements' errors in proportion.", "The states at the Fermi level are averaged over about 0.1 eV.", "A label such as N1 counts that element's sites, in the structure's order.", "The formation energy is relative to hcp Sc (ferromagnetic in r²SCAN, unlike the real metal; the moments lower that metal by about 40 meV per Sc atom), ω-Zr (lower in r²SCAN than its usual form) and N₂ molecules.", "Our list of phases has no other structure of this formula, so none was compared."], "values": {"formation_energy_eV_per_atom": -2.009, "energy_above_hull_meV_per_atom": 5, "cohesive_energy_eV_per_atom": 7.08, "band_gap_eV": 0.0, "states_at_fermi_level_per_eV_per_atom": 0.29, "unenhanced_sommerfeld_coefficient_mJ_per_K2_per_mol_of_atoms": 0.68, "density_g_per_cm3": 6.69, "volume_Å3_per_atom": 11.91, "magnetic_order": "none", "dimensions_of_bonding": 3, "is_polar": false, "nearest_neighbours_Å": {"Sc–N": 2.26, "Zr–N": 2.27}, "neighbours": {"Sc": "6 N (4 at 2.26 and 2 at 2.29 Å) and 12 Zr (4 at 3.22 and 8 at 3.23 Å) [ScN₆ octahedron]", "Zr": "6 N at 2.27 to 2.32 Å, 9 Zr at 3.20 to 3.25 Å and 3 Sc (1 at 3.22 and 2 at 3.23 Å) [ZrN₆ octahedron]", "N1": "4 Zr at 2.28 Å and 2 Sc at 2.29 Å", "N2": "1 Sc at 2.26 Å and 5 Zr (2 at 2.27, 2 at 2.29 and 1 at 2.32 Å)"}, "lowest_mixture_of_other_formulas": [{"formula": "ZrN", "space_group": "P6_3/mmc", "share_of_atoms": 0.6, "formation_energy_eV_per_atom": -1.953, "structure_is_from": "our own calculations"}, {"formula": "ScZrN2", "space_group": "P4/mmm", "share_of_atoms": 0.4, "formation_energy_eV_per_atom": -2.106, "structure_is_from": "OQMD"}], "energy_above_that_mixture_meV_per_atom": 5}, "structure": {"cell": {"a": 7.218, "c": 4.571}, "sites": [["Sc", "2a", 0, 0, 0], ["Zr", "8h", 0.2009, 0.3976, 0], ["N", "2b", 0, 0, 0.5], ["N", "8h", 0.0977, 0.7024, 0]], "relaxed_in": "r²SCAN", "before_relaxation": {"source": "a calculated one from the Alexandria database", "space_group": "I4/m", "cell": {"a": 7.264, "c": 4.6}, "sites": [["Sc", "2a", 0, 0, 0], ["Zr", "8h", 0.2012, 0.3985, 0], ["N", "2b", 0, 0, 0.5], ["N", "8h", 0.0976, 0.7031, 0]]}}, "notes_on_the_results": {"notes": ["Through its 6 N, Sc shares edges with 12 Zr, and corners with 2 Sc (Sc–N–Sc 180°) and 4 Zr. Through its 6 N, Zr shares edges with 3 Sc and 9 Zr, and corners with 1 Sc and 5 Zr (Zr–N–Zr 178 to 180°).", "The ZrN in the mixture lies 16 meV per atom below a measured form, which is in space group Fm-3m (COD 1538058).", "The relaxed crystal is itself among the listed phases, one from Alexandria.", "No lower state came from starting with parallel spins."]}, "run_times": {"relaxation_and_ground_state": ["The learned potential PET-MAD, first guess at the structure, which DFT may not use (10 atoms): 10 s on 4 vCPUs (Intel Xeon).", "r²SCAN single point, 5 runs (10 atoms): from 7 s (96 k-points, spin-polarised) to 15 s (768 k-points) on 4 vCPUs, summing to 50 s.", "r²SCAN relaxation, 2 runs (10 atoms): 7 s (320 k-points, 5 steps) and 7 s (768 k-points, 4 steps) on 16 vCPUs (AMD EPYC).", "r²SCAN single point with band energies (10 atoms, 360 k-points, bands at 282 k-points): 8 s on 16 vCPUs (AMD EPYC).", "Together these used 9.9 vCPU-minutes."]}}